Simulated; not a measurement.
{"formula": "Na3RuO5", "space_group": "P3_121", "property": "refractive index and optical absorption", "method": {"name": "r²SCAN by independent particles, moved to HSE06's gap, without excitons, local fields, phonons or spin–orbit coupling", "program": "dft", "known_error": "We have no test on magnets, and in our tests on 54 other crystals with direct gaps over 1.2 eV, it missed the refractive index measured below the gap by 3% on average."}, "notes": ["The onsets share the error of HSE06's gap. In our one test on a magnet of a 4d or 5d metal HSE06's gap was about 2 eV wider than the measured one, and in 44 magnetic insulators of 3d metals it missed by 0.7 eV on average.", "The remaining notes are on the crystal's structure and ground state.", "r²SCAN can choose the wrong magnetic order, or give one to a crystal that really has none."], "caution": "Some of these results are doubtful; see the notes after them.", "structure": {"cell": {"a": 5.485, "c": 13.36}, "sites": [["Na", "3a", 0.2701, 0, "1/3"], ["Na", "6c", 0.095, 0.3842, 0.919], ["Ru", "3b", 0.3913, 0, "5/6"], ["O", "3b", 0.7092, 0, "5/6"], ["O", "6c", 0.1665, 0.8373, 0.9408], ["O", "6c", 0.1683, 0.6622, 0.7693]], "relaxed_in": "r²SCAN", "starting_structure": "a guess, made by putting other elements into another crystal's structure, and relaxing or resizing it with learned potentials"}, "values": {"refractive_index_at_long_wavelengths": 2.2, "electronic_permittivity": 4.82, "refractive_index_at_589_nm": 3.51, "refractive_index_at_589_nm_by_polarisation": {"across c": 3.94, "along c": 2.46}, "birefringence_at_long_wavelengths": 0.099, "birefringence_at_589_nm": 1.489, "abbe_number": null, "onset_of_direct_absorption_at_1_per_μm_eV": 2.09, "onset_above_band_gap_eV": 0.01, "onset_of_direct_absorption_at_10_per_μm_eV": 2.1, "direct_absorption_at_589_nm_per_μm": 13, "efficiency_of_an_ideal_solar_cell_0.5_μm_thick_by_direct_absorption_percent": 19.8}, "ground_state": {"method": "r²SCAN", "program": "dft", "energy_above_hull_meV_per_atom": 20, "magnetic_order": "antiferromagnetic"}, "notes_on_the_results": {"notes": ["Every transition is moved up by 1.36 eV, which makes the least direct gap 2.09 eV, as in HSE06. That is also its band gap, to within 0.02 eV.", "The transition across r²SCAN's least direct gap is forbidden or nearly so: its Kane energy 2|p|²/m is under 0.01 eV. The first transition at that point whose mean Kane energy is 1 eV or more lies 1.52 eV higher. But absorption is strong just above that gap, so the transition across the least direct gap doesn't describe the edge.", "Up to 9 eV, the mean ε₂, smoothed by 0.1 eV, has 6 peaks, of which the lowest in energy and the most prominent are 4.1 at 2.2 eV, 8.2 at 3.8 eV, 5.3 at 6.5 eV and 5.6 at 8.3 eV.", "Light of 589 nm lies above the direct gap, so the index there is the real part of a complex one, which we haven't tested and which can change fast with the wavelength. The mean index doesn't rise from 656 nm to 486, where it is 2.55 and 2.38, so it has no Abbe number.", "Sunlight (AM1.5G) offers 12.8 mA/cm² above the band gap of 2.08 eV, of which a film 500 nm thick on a mirror, with no reflection at its front, absorbs 12.0. With only the radiative loss of a perfect absorber with that gap, a film's efficiency would be 19.8%. That is as uncertain as the absorption near the edge.", "The shift exceeds the gap that it corrects, so the strength of the absorption near the edge is uncertain. Where that absorption is strong, the index is uncertain too, even at long wavelengths. In a magnet one shift for all transitions is crude, and those within an ion's own shell, which colour many such crystals, are missing.", "The remaining notes are on the crystal's structure and ground state.", "Without a U, the gap in r²SCAN of a compound with moments on an open d shell can be several times too narrow.", "The ground state leaves out spin–orbit coupling, which is strong on Ru, and can change or remove the moments, and with them the order and any gap."]}, "run_times": {"this_property": ["HSE06 single point with band energies (54 atoms, 16 k-points, bands at 5 k-points, spin-polarised): 5.4 min on 32 vCPUs (Intel Xeon).", "r²SCAN single point with independent-particle optics (54 atoms, 98 k-points, 402 bands, k·p interpolation between the k-points, spin-polarised): 5.1 min on 16 vCPUs (Intel Xeon).", "r²SCAN single point with independent-particle optics (54 atoms, 98 k-points, 1 k-point for the optics, 98 empty bands, spin-polarised): 2.3 min on 16 vCPUs (Intel Xeon).", "Together these used 4.9 vCPU-hours."]}}